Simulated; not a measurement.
{"formula": "Sc2Cu3Ag", "space_group": "P4mm", "property": "electric field gradients and quadrupole couplings", "method": {"name": "r²SCAN", "program": "dft", "known_error": "In our tests on 74 crystals, 83 quadrupole couplings of various elements lay typically 10% from the measured ones, and within 25% four times in five, though small ones can be far off."}, "notes": ["The gradients are for atoms at rest. Vzz is the tensor's principal value of largest size. A coupling is the size of eQVzz/h, for the isotope's tabulated quadrupole moment Q (Stone, IAEA, INDC(NDS)-0833, 2021). A site's number counts its element's sites in the structure's order."], "caution": "Some of these results are doubtful; see the notes after them.", "structure": {"cell": {"a": 3.338, "c": 8.503}, "sites": [["Sc", "1a", 0, 0, 0], ["Sc", "1b", 0.5, 0.5, 0.4789], ["Cu", "1a", 0, 0, 0.3148], ["Cu", "1a", 0, 0, 0.6448], ["Cu", "1b", 0.5, 0.5, 0.1646], ["Ag", "1b", 0.5, 0.5, 0.8115]], "relaxed_in": "r²SCAN", "starting_structure": "a calculated one from the Open Quantum Materials Database"}, "values": {"sites": {"Sc1": {"Vzz_1e21_V_per_m2": 0.73, "asymmetry": 0.0, "isotope": "45Sc", "quadrupole_coupling_size_MHz": 3.91, "highest_NQR_line_MHz": 0.837}, "Sc2": {"Vzz_1e21_V_per_m2": 0.73, "asymmetry": 0.0, "isotope": "45Sc", "quadrupole_coupling_size_MHz": 3.91, "highest_NQR_line_MHz": 0.838}, "Cu1": {"Vzz_1e21_V_per_m2": -1.36, "asymmetry": 0.0, "Vzz_axis": "along c (along its bonds to Cu and Sc)", "isotope": "63Cu", "quadrupole_coupling_size_MHz": 7.23, "highest_NQR_line_MHz": 3.61}, "Cu2": {"Vzz_1e21_V_per_m2": -2.79, "asymmetry": 0.0, "Vzz_axis": "along c (along its bonds to Cu and Sc)", "isotope": "63Cu", "quadrupole_coupling_size_MHz": 14.9, "highest_NQR_line_MHz": 7.43}, "Cu3": {"Vzz_1e21_V_per_m2": -0.54, "asymmetry": 0.0, "Vzz_axis": "along c (towards a neighbouring Sc)", "isotope": "63Cu", "quadrupole_coupling_size_MHz": 2.87, "highest_NQR_line_MHz": 1.43}, "Ag": {"Vzz_1e21_V_per_m2": -3.23, "asymmetry": 0.0}}}, "ground_state": {"method": "r²SCAN", "program": "dft", "energy_above_hull_meV_per_atom": 19, "magnetic_order": "none"}, "notes_on_the_results": {"notes": ["By Löwdin's projections, Cu1's d orbitals hold 9.71 electrons, and dxy + dx²−y² − (dxz + dyz)/2 − dz² is +0.02, with z along the axis of Vzz; Cu2's d orbitals hold 9.74 electrons, and dxy + dx²−y² − (dxz + dyz)/2 − dz² is +0.01, with z along the axis of Vzz; Cu3's d orbitals hold 9.71 electrons, and dxy + dx²−y² − (dxz + dyz)/2 − dz² is +0.01, with z along the axis of Vzz. These counts move charge from anions to cations, so they compare only between sites with like neighbours, and to about 0.03 electron. A positive imbalance makes Vzz more positive, but uneven p orbitals, which aren't counted, often outweigh it.", "At Sc1, Sc2 and Ag, a coarser mesh of k-points may change the gradient by up to a quarter, or by 0.04 × 10²¹ V/m² where it is small."]}, "run_times": {"this_property": ["r²SCAN single point with electric field gradients (6 atoms, 4,046 k-points): 22 s on 16 vCPUs (AMD EPYC).", "r²SCAN single point with electric field gradients (6 atoms, 1,960 k-points): 40 s on 4 vCPUs (AMD EPYC).", "r²SCAN single point (6 atoms, 968 k-points): 25 s on 4 vCPUs (AMD EPYC).", "Together these used 10 vCPU-minutes."]}}